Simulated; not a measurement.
{"film": "amorphous InGaZnO₄ (cooled at 3 K/ps)", "defect": "one added H", "method": "Plane-wave PAW DFT in VASP 6.6.1, with the potentials In_d, Ga_d_GW, Zn, O and H, at 450 eV, in a periodic amorphous cell of about 72 metal atoms, made self-consistent at the one k-point (¼, ¼, ¼). Each run begins with a rough one in PBEsol, which in a charged cell gives a BRMIX warning, as it starts from neutral atoms. Every run is a single point at a structure that r²SCAN relaxed in our DFT code, in a cell that a learned potential had quenched. A defect's structure is a minimum from a search about one site. It needn't be the lowest there, nor its charge the stable one. The cell has one defect for about 100 O, and a uniform background cancels any charge. Its O are matched to the perfect film's by the least movement, which also names any vacant site, and a distance from the defect is from the nearest of that site and its H. r²SCAN and LAK are meta-GGAs, and HSE06 is a screened hybrid. A quadrupole coupling, as NMR sees it, is C_Q = eQV_zz/h, where V_zz is the largest principal value in size of the electric field gradient at the nucleus, with the atoms at rest and no spin. η is that tensor's asymmetry, from 0 to 1, and near 1 the sign of C_Q means little. Q is 2.85783 for ²H, −25.58 for ¹⁷O, 772 for ¹¹⁵In, 107 for ⁷¹Ga and 122 for ⁶⁷Zn, in mb (Pyykkö, Mol. Phys. 116, 1328, 2018), the last good to 8%. The cores are frozen, so their polarisation is left out. The atoms described are any H, any hydroxyl's O, the nearest metal to any H on metal and, where electrons are trapped, the nearby metal or pair of metals whose spheres gain most s electrons in r²SCAN. Beside an H, those must also match the metals that hold the electrons in our DFT code. If that leaves no O or no metal, the most changed one is added, which is that within 4 Å whose 1s level the defect moves most, up or down. In, Ga and Zn count as bonded to O within 2.65, 2.35 and 2.5 Å, and to H within 2.45, 2.2 and 2.25, and H to O within 1.3.", "film's_making": "The film is modelled by 8 cubic, periodic and stoichiometric cells of 168 atoms, with no surface and no hydrogen of their own. A learned potential cooled each from a melt, at 3 K/ps from 1,900 to 700 K, at no pressure. r²SCAN relaxed the cells to zero pressure, though a cube keeps a shear stress of about 1 GPa, and aged them: it put a vacancy (neutral, and +2) or a proton at each O, or a hydride beside each metal atom, relaxed, undid that and relaxed again, and kept any form that was over 0.04 eV lower with no O–O or metal–metal bond. A wider search can still find lower ones. A sputtered or ALD film isn't made so, and its structure may differ.", "known_errors": "Against PySCF's r²SCAN with all electrons in 11 small molecules, the gradients at In, Ga and Zn were on average 10 to 12% too small with the usual potentials, and 2 to 4% with semicore ones, which free the next s and p shells. With either they were about 4% too small at O, and 3% too large at H. In four cells of amorphous InGaZnO₄, semicore potentials raised In's by 10%, Ga's by 9% and Zn's by 4%. No value here is corrected for that. In five defects' cells with the usual potentials, a cutoff of 600 eV or four k-points moved an element's in r²SCAN by under 1% on average. No larger cell was tried, and no second code has repeated a film.", "lab_check": "Against seven measured couplings of Zn, Ga and O in crystalline oxides and hydroxides, r²SCAN's median miss was 20%, which misses our bar of 15%, LAK's 20% and HSE06's 18%. r²SCAN's were 20 to 26% too small at three Ga, 43% at the one Zn, and up to 17% too large at three O. With semicore potentials, which we tried afterwards, its median miss was 18%. We found none at In or H, or in a film.", "series": "Quadrupole couplings: added H atoms in amorphous InGaZnO₄ (cooled at 3 K/ps)", "cell": {"name": "cell 4, site 151", "atoms_with_no_defect": "In24 Ga24 Zn24 O96", "side_Å": 12.76, "film's_density_g/cm³": 5.88}, "charge": "−1", "hydrogen_is": "a hydroxyl", "atoms_within_4_Å_of_the_defect_or_described_below,_by_their_numbers_in_this_cell,_xyz_in_Å": "H 168: 0.00 0.00 0.00; O 118: -0.14 -0.19 0.96; O 103: 0.39 0.70 -1.54; Ga 45: 0.27 2.31 -0.70; Zn 58: 1.60 -0.60 1.83; O 160: -2.23 -1.11 -0.61; Zn 60: -1.35 0.99 2.01; O 151: -0.93 2.43 0.67; In 6: -0.92 -0.97 -2.35; O 77: 2.77 -0.51 0.33; In 22: -1.38 -1.97 1.51; O 110: 0.56 -2.41 -1.59; Zn 59: 2.26 -2.11 -0.59; O 142: 0.77 -2.42 1.97; Zn 65: 3.08 1.02 -0.84; Ga 27: -3.31 0.46 -0.54; O 155: 2.11 2.65 -0.22; O 129: -1.12 -0.65 3.35; O 117: -3.34 0.72 1.36; Zn 68: 1.20 0.90 -3.42; O 89: -1.95 0.70 -3.23; Ga 34: 1.92 1.39 3.79; Zn 63: 2.46 2.60 1.80", "about_this_form": ["Its H is bonded as at charge +1, and metals nearby trap the two further electrons. Except in Ga-rich films with no In, such forms nearly always lie over their site's form at +1 in HSE06, even with the Fermi level at the conduction edge.", "The film doesn't go back once this defect is undone, so its changes include a lasting rearrangement."], "nuclei": [{"nucleus": "²H of atom 168", "is": "a hydroxyl's H", "neighbours_(and_how_many_O_each_metal_has)": "nearest O at 0.984 and 1.74 Å; its O has Zn at 1.99 Å (5 O), Zn at 2.00 Å (4 O), In at 2.24 Å (7 O)", "C_Q_MHz": {"r²SCAN": 0.226, "LAK": 0.225, "HSE06": 0.227}, "η": {"r²SCAN": 0.03, "LAK": 0.03, "HSE06": 0.03}}, {"nucleus": "¹⁷O of atom 118", "is": "a hydroxyl's O", "neighbours_(and_how_many_O_each_metal_has)": "Zn at 1.99 Å (5 O), Zn at 2.00 Å (4 O), In at 2.24 Å (7 O); H at 0.984 Å", "from_the_defect_Å": 0.98, "in_the_perfect_film": "Ga at 1.95 Å (5 O), Zn at 1.96 Å (4 O), Zn at 1.98 Å (4 O), Zn at 2.02 Å (4 O)", "moved_from_there_Å": 2.62, "in_the_perfect_film_in_r²SCAN": {"C_Q_MHz": -2.18, "η": 0.99}, "C_Q_MHz": {"r²SCAN": -5.09, "LAK": -5.37, "HSE06": -5.14}, "η": {"r²SCAN": 0.43, "LAK": 0.39, "HSE06": 0.43}}, {"nucleus": "⁷¹Ga of atom 34", "is": "a metal with a share of the trapped electrons", "neighbours": "O at 1.87, 1.93 and 1.98 Å; nearest metal Zn at 2.39 Å", "from_the_defect_Å": 4.47, "in_the_perfect_film": "O at 1.84, 1.85, 1.85, 1.95 and 2.29 Å; nearest metal Ga at 2.89 Å", "moved_from_there_Å": 0.65, "s_electrons_gained_in_r²SCAN": 0.15, "in_the_perfect_film_in_r²SCAN": {"C_Q_MHz": 17.2, "η": 0.75}, "C_Q_MHz": {"r²SCAN": -21.2, "LAK": -22.7, "HSE06": -22.5}, "η": {"r²SCAN": 0.7, "LAK": 0.65, "HSE06": 0.68}}, {"nucleus": "⁶⁷Zn of atom 63", "is": "a metal with a share of the trapped electrons", "neighbours": "O at 1.93, 2.05 and 2.20 Å; nearest metal Ga at 2.39 Å", "from_the_defect_Å": 4.01, "in_the_perfect_film": "O at 1.89, 1.96, 2.01 and 2.06 Å; nearest metal Zn at 3.04 Å", "moved_from_there_Å": 0.16, "s_electrons_gained_in_r²SCAN": 0.09, "in_the_perfect_film_in_r²SCAN": {"C_Q_MHz": -21.5, "η": 0.65}, "C_Q_MHz": {"r²SCAN": -25.0, "LAK": -26.0, "HSE06": -26.6}, "η": {"r²SCAN": 0.78, "LAK": 0.76, "HSE06": 0.74}}], "other_atoms_within_4_Å": {"columns": "the atom (and its neighbours), its distance from the defect in Å, C_Q in MHz in the perfect film in r²SCAN, the same here in r²SCAN, LAK and HSE06, and η here in r²SCAN", "rows": ["O 103 (InGaZn) 1.74 -4.20 -3.94 -3.76 -4.13 0.95", "Ga 45 (4 O) 2.43 -15.0 -14.4 -14.5 -15.1 0.72", "Zn 58 (4 O) 2.51 35.7 18.6 18.9 18.9 0.74", "O 160 (In3Ga, was In2Ga) 2.57 5.52 3.79 3.59 3.93 0.83", "Zn 60 (5 O, was 4 O) 2.61 24.7 23.3 23.9 23.4 0.47", "O 151 (Ga2Zn) 2.69 5.47 5.42 5.10 5.57 0.77", "In 6 (6 O) 2.71 110 108 106 113 0.20", "O 77 (InZn3) 2.84 -1.04 1.07 1.04 1.06 0.85", "In 22 (7 O, was 6 O) 2.84 95 186 186 195 0.27", "O 110 (In2Zn2) 2.94 -1.45 -1.50 -1.43 -1.63 0.15", "Zn 59 (4 O) 3.15 -22.9 -21.2 -21.5 -22.2 0.25", "O 142 (In3Zn) 3.21 -1.57 1.66 1.58 1.80 0.68", "Zn 65 (4 O) 3.35 24.9 26.5 27.1 26.8 0.17", "Ga 27 (4 O) 3.38 -15.9 -19.0 -19.1 -19.9 0.94", "O 155 (Ga2Zn2) 3.39 3.12 2.57 2.54 2.64 0.54", "O 129 (In3Zn) 3.59 -2.29 3.98 3.72 4.18 0.12", "O 117 (Ga2Zn2, was Ga2Zn) 3.68 5.08 2.94 2.74 3.08 0.54", "Zn 68 (5 O, was 4 O) 3.73 10.2 -9.8 -10.0 -10.3 0.92", "O 89 (InGaZn) 3.84 5.70 5.78 5.44 5.96 0.41"]}, "run_times": ["r²SCAN ground state, with core levels and field gradients, in VASP, 2 runs (168 to 169 atoms): 741 to 926 s each on 16 vCPUs (AMD EPYC, Intel Xeon).", "LAK ground state, with core levels and field gradients, in VASP (169 atoms): 651 s on 16 vCPUs (Intel Xeon).", "HSE06 ground state, with core levels and field gradients, in VASP (169 atoms): 3,233 s on 16 vCPUs (Intel Xeon)."]}